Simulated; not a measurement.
{"series": "C on B's site in BAs, at each charge, as a scatterer of heat", "what_changes": "the charge", "about": "These values are gathered from the members' own records, and the series may have further members that aren't given here. A pair of members is compared in the methods that have both. The methods disagree on it if two put it in opposite orders, each by more than any stated margin, and it's otherwise too close to tell if one is within that margin. Signs are counted likewise. A percentage is null where the mean size is within the margin. Agreement between methods doesn't show that they're right.", "quantities": [{"quantity": "the thermal resistivity that 1e20 defects per cm³ add at 300 K, in m K/kW", "methods_and_checks": ["Each value is from VASP's force constants in that method, our T-matrix for one defect, and phono3py's Boltzmann equation, with our own sum over the three lowest branches. HSE06 and PBEsol take part of their force constants from r²SCAN, so the three aren't independent. Scattering by free carriers is left out, and for dopants that give them the measured added resistivity is typically four times r²SCAN's. For other impurities r²SCAN's is typically off by a factor of 1.6, either way. Both missed our pass mark of 1.5. Defects nearly always lower the conductivity, so the tally of signs says little here."], "members": [{"member": "a charge of +1", "r²SCAN": 0.786, "HSE06": 0.717, "PBEsol": 0.705}, {"member": "a charge of 0", "note": "It's rough in every method, for a reason that its own record gives.", "r²SCAN": 3.85, "HSE06": 3.23, "PBEsol": 2.71}], "agreement": {"all methods": {"on_each_member's_sign": {"agree": 2, "disagree": 0}, "on_each_pair's_order": {"agree": 1, "disagree": 0}}, "HSE06 against r²SCAN": {"on_each_member's_sign": {"agree": 2, "disagree": 0}, "on_each_pair's_order": {"agree": 1, "disagree": 0}, "mean_difference": -0.345, "mean_absolute_difference_as_percent_of_the_mean_size": 14.9, "mean_absolute_difference_in_changes_between_members_as_percent_of_their_mean_size": 18.0}, "PBEsol against r²SCAN": {"on_each_member's_sign": {"agree": 2, "disagree": 0}, "on_each_pair's_order": {"agree": 1, "disagree": 0}, "mean_difference": -0.611, "mean_absolute_difference_as_percent_of_the_mean_size": 26.3, "mean_absolute_difference_in_changes_between_members_as_percent_of_their_mean_size": 34.6}}}, {"quantity": "the fall in the conductivity, as a mean over directions, at 300 K with 1e20 defects per cm³, in per cent", "methods_and_checks": ["Each value is from VASP's force constants in that method, our T-matrix for one defect, and phono3py's Boltzmann equation, with our own sum over the three lowest branches. HSE06 and PBEsol take part of their force constants from r²SCAN, so the three aren't independent. Scattering by free carriers is left out, and for dopants that give them the measured added resistivity is typically four times r²SCAN's. For other impurities r²SCAN's is typically off by a factor of 1.6, either way. Both missed our pass mark of 1.5. Defects nearly always lower the conductivity, so the tally of signs says little here."], "members": [{"member": "a charge of +1", "r²SCAN": 53.2, "HSE06": 53.7, "PBEsol": 46.8}, {"member": "a charge of 0", "note": "It's rough in every method, for a reason that its own record gives.", "r²SCAN": 84.8, "HSE06": 83.9, "PBEsol": 77.2}], "agreement": {"margin": 1.0, "all methods": {"on_each_member's_sign": {"agree": 2, "disagree": 0}, "on_each_pair's_order": {"agree": 1, "disagree": 0}}, "HSE06 against r²SCAN": {"on_each_member's_sign": {"agree": 2, "disagree": 0}, "on_each_pair's_order": {"agree": 1, "disagree": 0}, "mean_difference": -0.2, "mean_absolute_difference_as_percent_of_the_mean_size": 1.0, "mean_absolute_difference_in_changes_between_members_as_percent_of_their_mean_size": 4.4}, "PBEsol against r²SCAN": {"on_each_member's_sign": {"agree": 2, "disagree": 0}, "on_each_pair's_order": {"agree": 1, "disagree": 0}, "mean_difference": -7.0, "mean_absolute_difference_as_percent_of_the_mean_size": 10.1, "mean_absolute_difference_in_changes_between_members_as_percent_of_their_mean_size": 3.8}}}, {"quantity": "the guest's mean stiffness against being moved alone, as a change in per cent from that of the atom that it replaces", "methods_and_checks": ["Each value is from VASP's force constants in that method, our T-matrix for one defect, and phono3py's Boltzmann equation, with our own sum over the three lowest branches. HSE06 and PBEsol take part of their force constants from r²SCAN, so the three aren't independent. Scattering by free carriers is left out, and for dopants that give them the measured added resistivity is typically four times r²SCAN's. For other impurities r²SCAN's is typically off by a factor of 1.6, either way. Both missed our pass mark of 1.5."], "members": [{"member": "a charge of +1", "r²SCAN": -5.0, "HSE06": -1.0, "PBEsol": -5.0}, {"member": "a charge of 0", "note": "It's rough in every method, for a reason that its own record gives.", "r²SCAN": -20.0, "HSE06": -15.0, "PBEsol": -15.0}], "agreement": {"margin": 2.0, "all methods": {"on_each_member's_sign": {"agree": 1, "disagree": 0, "too_close_to_tell": 1}, "on_each_pair's_order": {"agree": 1, "disagree": 0}}, "HSE06 against r²SCAN": {"on_each_member's_sign": {"agree": 1, "disagree": 0, "too_close_to_tell": 1}, "on_each_pair's_order": {"agree": 1, "disagree": 0}, "mean_difference": 4.5, "mean_absolute_difference_as_percent_of_the_mean_size": 36.0, "mean_absolute_difference_in_changes_between_members_as_percent_of_their_mean_size": 6.7}, "PBEsol against r²SCAN": {"on_each_member's_sign": {"agree": 2, "disagree": 0}, "on_each_pair's_order": {"agree": 1, "disagree": 0}, "mean_difference": 2.5, "mean_absolute_difference_as_percent_of_the_mean_size": 20.0, "mean_absolute_difference_in_changes_between_members_as_percent_of_their_mean_size": 33.3}}}]}